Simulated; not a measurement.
{"formula": "GdCo2B2", "space_group": "I4/mmm", "property": "electric field gradients and quadrupole couplings", "method": {"name": "r²SCAN", "program": "dft", "known_error": "In our tests on 74 crystals, none a known magnet or with a U, 83 quadrupole couplings lay typically 10% from the measured ones, but small ones can be far off, and in four salts with nearly degenerate d orbitals Fe's Mössbauer splittings were mostly 1.6 to 3 times too large."}, "notes": ["The gradients are for atoms at rest. Vzz is the tensor's principal value of largest size. A coupling is the size of eQVzz/h, for the isotope's tabulated quadrupole moment Q (Stone, IAEA, INDC(NDS)-0833, 2021).", "Spin–orbit coupling is left out, which can move the gradients at and beside Gd. In our tests it moved some heavy elements' by next to nothing, and Bi's in Bi₂Se₃ by over half.", "The gradient at Gd is less sure than the known error says: in our tests on three metals, Gd's was 0.4 to 1.6 times the measured one.", "The gradients are those of the magnetic state, whose order, uneven filling of the orbitals or slight distortion can give a site a gradient or an asymmetry that the structure's symmetry forbids. Where it makes a site's atoms differ, the largest is given. An NQR line leaves out the hyperfine field of that order, which would split it.", "The remaining notes are on the crystal's structure and ground state.", "r²SCAN can choose the wrong magnetic order in a metal."], "caution": "Some of these results are doubtful; see the notes after them.", "values": {"sites": {"Gd": {"Vzz_1e21_V_per_m2": -20.5, "asymmetry": 0.0, "isotope": "155Gd", "quadrupole_coupling_size_MHz": 630, "highest_NQR_line_MHz": 315}, "Co": {"Vzz_1e21_V_per_m2": 1.57, "asymmetry": 0.0, "isotope": "59Co", "quadrupole_coupling_size_MHz": 15.9, "highest_NQR_line_MHz": 3.41}, "B": {"Vzz_1e21_V_per_m2": 0.96, "asymmetry": 0.0, "Vzz_axis": "along c", "isotope": "11B", "quadrupole_coupling_size_MHz": 0.938, "highest_NQR_line_MHz": 0.469}}}, "structure": {"cell": {"a": 3.54, "c": 9.572}, "sites": [["Gd", "2a", 0, 0, 0], ["Co", "4d", 0, 0.5, 0.25], ["B", "4e", 0, 0, 0.3421]], "relaxed_in": "r²SCAN", "starting_structure": "a calculated one from the Materials Project"}, "ground_state": {"method": "r²SCAN", "program": "dft", "energy_above_hull_meV_per_atom": 0, "magnetic_order": "ferromagnetic", "kind_of_order_is_decided_in_this_method": false}, "notes_on_the_results": {"notes": ["By Löwdin's projections, B's p orbital along the axis of Vzz holds 0.83 electrons, and the two across it 0.92 each on average. These counts move charge from anions to cations, so they compare only between sites with like neighbours, and to about 0.03 electron. In our tests an imbalance of under 0.2 electron followed the gradient poorly.", "At Gd and Co, a coarser mesh of k-points may change the gradient by up to a quarter, or by 0.04 × 10²¹ V/m² where it is small.", "The remaining notes are on the crystal's structure and ground state.", "Learned potentials relaxed some other structures of this formula and put them higher, and DFT didn't calculate them, so one may still be lower.", "The magnetic order is undecided, since the lowest states are too close to rank with confidence."]}, "run_times": {"this_property": ["r²SCAN single point with electric field gradients (5 atoms, 6,561 k-points, spin-polarised): 32 s on 16 vCPUs (AMD EPYC).", "r²SCAN single point with electric field gradients (5 atoms, 3,087 k-points, spin-polarised): 57 s on 4 vCPUs (AMD EPYC).", "r²SCAN single point (5 atoms, 2,304 k-points, spin-polarised): 52 s on 4 vCPUs (AMD EPYC).", "Together these used 16 vCPU-minutes."]}}